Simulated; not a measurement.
{"formula": "ZnBe2F6", "space_group": "C2/c", "property": "orbital make-up of the electronic states", "method": {"name": "r²SCAN, with Löwdin's projections of the states", "program": "our DFT code", "known_error": "In our tests on 61 crystals, our DFT code and VASP agreed within 0.05 eV on a centre and 1 point on a share nine times in ten, but another choice of orbitals often changes a share by 10 to 60% of itself, and typically moves a centre by 0.1 eV, or by 0.3 for an early metal's d and 0.7 for a metal's p."}, "notes": ["Our DFT code projects the states on free atoms' orbitals, made orthogonal by Löwdin's method, and our own script averages over energy, so counts and shares are approximate.", "A shell's centre is the mean energy of the middle 80% of its filled states, over all its element's atoms, and its marks are the means around their 10% and 90% points. Its count includes its share of the bonds, so a formally empty shell has one too.", "What a shell has below the lowest energy that is counted, as in the 2s bands of N, O and F, is left out, so its count can be short.", "In our tests against measurement (in arXiv:1505.05245 and arXiv:2007.11150), r²SCAN put the d states of Zn and Cd 1.6 to 3.2 eV too high.", "Energies are from the valence-band top, and states are counted down to −12 eV, or −17 for Zn 3d. A shell may have gaps between its marks, so its centre is a mean and needn't be a level. Weight in a distant band can pull a mark far out, and the centre too.", "The shares of the highest filled and the lowest empty state are means over any states that are degenerate with them. Those within 0.3 eV can differ, since a flatter band nearby can outweigh that state.", "The remaining notes are on the crystal's structure and ground state.", "The gap of a halide in r²SCAN is typically 25 to 35% too narrow, by our tests."], "caution": "Some of these results are doubtful; see the notes after them.", "values": {"filled_shells": {"Zn 3d": {"electrons_per_atom": 10.0, "centre_eV": -2.41, "lower_mark_eV": -4.3, "upper_mark_eV": -0.4}, "F 2p": {"electrons_per_atom": 5.7, "centre_eV": -2.44, "lower_mark_eV": -4.7, "upper_mark_eV": -0.7}}, "shares_within_0.3_eV_of_the_valence_band_top_percent": {"F 2p": 60, "Zn 3d": 39, "the rest": 1}, "shares_within_0.3_eV_of_the_conduction_band_bottom_percent": {"F 2p": 6, "the rest": 94}, "shares_of_the_highest_filled_state_percent": {"F 2p": 61, "Zn 3d": 38, "the rest": 1}, "shares_of_the_lowest_empty_state_percent": {"F 2p": 5, "the rest": 95}}, "structure": {"cell": {"a": 9.472, "b": 8.679, "c": 5.133, "beta": 109.08}, "sites": [["Zn", "4e", 0, 0.1119, 0.25], ["Be", "8f", 0.1998, 0.4175, 0.2347], ["F", "8f", 0.1228, 0.0712, 0.6534], ["F", "8f", 0.1452, 0.4924, 0.4598], ["F", "8f", 0.1486, 0.2501, 0.1933]], "relaxed_in": "r²SCAN", "starting_structure": "a calculated one from the Alexandria database"}, "ground_state": {"method": "r²SCAN", "program": "our DFT code", "energy_above_hull_meV_per_atom": 18, "magnetic_order": "none"}, "notes_on_the_results": {"notes": ["The rest of the states lies in shells that aren't named, such as most elements' outer s, or in no orbital, as between the atoms. At the conduction-band bottom it is so large that the named shells are a poor description. Most metals' empty p shells aren't projected on, so their neighbours' counts and shares take in part of that weight."]}, "run_times": {"this_property": ["Our DFT code, r²SCAN single point with density of states (18 atoms, 80 k-points, 972-point k-mesh for the density of states): 33 s on 16 vCPUs (Intel Xeon)."]}}